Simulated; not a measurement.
{"formula": "NiAl2Si", "space_group": "Pnma", "property": "relaxed structure and formation energy", "method": {"name": "r²SCAN", "program": "dft", "known_error": "On alloys and other crystals with few anions or none in our tests, it missed measured formation enthalpies by 0.05 eV per atom and volumes by 1.5% on average. Its competing phases and elements may have used any of our builds. Put on one zero, their energies agreed within 0.13 meV per atom in nine of ten, but about one magnetic run in fifty ended in another state."}, "notes": ["A learned potential took the relaxation's first steps, and DFT finished it. No distortion of lower symmetry was looked for, except any that an order of spins or orbitals brings, so the crystal may be unstable against one.", "The hull is built from a list of measured and predicted phases of these elements, in the same method. Most of those were relaxed by a learned potential and then loosely by DFT, which in a few left the potential's cell as it was.", "In our tests the cohesive energies of 22 transition metals missed by 0.4 eV per atom on average, and a compound carries its elements' errors in proportion.", "The states at the Fermi level are averaged over about 0.1 eV.", "The formation energy is relative to ferromagnetic fcc Ni, fcc Al and diamond Si.", "Our list of phases has no other structure of this formula, so none was compared."], "values": {"formation_energy_eV_per_atom": -0.291, "energy_above_hull_meV_per_atom": 113, "cohesive_energy_eV_per_atom": 4.42, "band_gap_eV": 0.0, "states_at_fermi_level_per_eV_per_atom": 0.23, "unenhanced_sommerfeld_coefficient_mJ_per_K2_per_mol_of_atoms": 0.54, "density_g_per_cm3": 4.21, "volume_Å3_per_atom": 13.89, "magnetic_order": "none", "dimensions_of_bonding": 3, "is_polar": false, "nearest_neighbours_Å": {"Ni–Si": 2.37, "Ni–Al": 2.39}, "neighbours": {"Ni": "3 Si (1 at 2.37, 1 at 2.40 and 1 at 2.69 Å) and 6 Al (2 at 2.39, 2 at 2.43 and 2 at 2.50 Å)", "Al": "3 Ni (1 at 2.39, 1 at 2.43 and 1 at 2.50 Å), 4 Al (1 at 2.68, 2 at 2.78 and 1 at 2.95 Å) and 3 Si (2 at 2.68 and 1 at 2.69 Å)", "Si": "3 Ni (1 at 2.37, 1 at 2.40 and 1 at 2.69 Å) and 6 Al (4 at 2.68 and 2 at 2.69 Å)"}, "shortest_distances_of_other_pairs_Å": {"Si–Si": 3.58, "Ni–Ni": 3.76}, "lowest_mixture_of_other_formulas": [{"formula": "NiAl3", "space_group": "Pnma", "share_of_atoms": 0.5, "formation_energy_eV_per_atom": -0.412, "structure_is_from": "the Materials Project"}, {"formula": "NiAlSi", "space_group": "F-43m", "share_of_atoms": 0.375, "formation_energy_eV_per_atom": -0.528, "structure_is_from": "Alexandria"}, {"formula": "Si", "share_of_atoms": 0.125}], "energy_above_that_mixture_meV_per_atom": 113}, "structure": {"cell": {"a": 6.185, "b": 7.413, "c": 4.846}, "sites": [["Ni", "4c", 0.1495, 0.25, 0.0298], ["Al", "8d", 0.1586, 0.5511, 0.8293], ["Si", "4c", 0.0301, 0.25, 0.5642]], "relaxed_in": "r²SCAN", "before_relaxation": {"source": "a calculated one from the Alexandria database", "space_group": "Pnma", "cell": {"a": 6.236, "b": 7.459, "c": 4.891}, "sites": [["Ni", "4c", 0.1483, 0.25, 0.0316], ["Al", "8d", 0.1614, 0.5512, 0.8337], ["Si", "4c", 0.0267, 0.25, 0.569]]}}, "notes_on_the_results": {"notes": ["No lower state came from starting with parallel spins.", "Its electrons could fill whole bands, but these overlap the next by at least 1.23 eV."]}, "run_times": {"relaxation_and_ground_state": ["The learned potential PET-OMat, first guess at the structure, which DFT may not use (16 atoms): 12 s on 4 vCPUs (AMD EPYC).", "r²SCAN single point, 2 runs (16 atoms): 7 s (54 k-points, spin-polarised) and 16 s (144 k-points, light settings) on 4 vCPUs.", "r²SCAN single point, 3 runs (16 atoms): from 7 s (144 k-points, spin-polarised, light settings) to 14 s (400 k-points) on 16 vCPUs (Intel Xeon), summing to 33 s.", "r²SCAN relaxation, 2 runs (16 atoms): 10 s (400 k-points, 4 steps) and 15 s (180 k-points, 6 steps) on 16 vCPUs.", "r²SCAN single point with band energies (16 atoms, 200 k-points, bands at 206 k-points): 13 s on 16 vCPUs (Intel Xeon).", "Together these used 21 vCPU-minutes."]}}